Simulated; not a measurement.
{"film": "amorphous Ta₃N₅", "guest": "K", "method": "Plane-wave PAW DFT in our DFT code, at Γ, in fixed periodic cells with one added atom of the guest. Many starts were proposed by a learned potential, and r²SCAN found every structure here, with a cutoff of 330 eV, coarse grids and a held total spin. Energies are single points at those structures, with a free spin and the program's search for lower electronic states, in r²SCAN, r²SCAN+rVV10 and PBEsol at 570 eV, and in HSE06 and DD-PBE0 at 510 eV. (The cutoffs are smooth, and the program's warnings quote their upper ends, 10% higher.) Another method may prefer another site, spin or path than r²SCAN's. DD-PBE0 is PBE0 with 1/ε∞ of exact exchange, here 0.11. A full shell with a wide gap was tested for a magnetic state only in r²SCAN. There is no spin–orbit coupling, and no thermal or zero-point term. A cell's highest filled and lowest empty Kohn–Sham levels are given where they lie at the guest, shifted for its images, which can put them outside the gap.", "cells": "The film is modelled by 5 periodic cells, with no surface, which were chosen from 8 for a low energy and a wide gap. They were quenched from the melt, with springs to keep hot anions from pairing: 3 by the learned potential NEP89, under 1 GPa, at a median of about 40 K/ps and 2 by the learned potential PET-MAD-S 1.6 at a median of about 300 K/ps. The learned potential PET-MAD-S 1.6 then annealed each briefly and kept whichever of 230 or more local disturbances lowered it, and r²SCAN+rVV10 relaxed it to zero stress. This record uses 2 of them.", "check_against_measurements": "We found no measured energy of solution or charge level to check these against. Ten ions' bonds in silica, two silicate glasses and As₂Se₃ were a mean of 3.7% from those in X-ray absorption, and mostly too long, which missed our mark of 3%. The measured ions have compensating charges nearby, which these lack, and six are in a glass of another composition.", "known_errors": "Cells scatter by a median 0.14 eV, and in 10 trials another seed's first search moved the stablest energy by a mean of 0.15 eV (each about 6% of a typical one), and at worst by 0.65 eV. In cells four times as large, 9 energies at charge +1 moved by a mean of 0.02 eV (about 1%), 16 at +2 by 0.10 eV (2%), and 10 at higher charges by 0.25 eV (5%), and at worst by 0.53 eV. About a tenth of charged sites have a potential that is centred away from the guest, and can be further off. VASP's r²SCAN, at the same structures, differed from 21 energies of solution by a mean of 0.04 eV (1.5%). A search twice as hard found a site over 0.1 eV lower for 16 of 81 charges, and ended that much higher for 3. Real films have rarer and deeper sites, and other defects, than a few small cells do, and their density may differ.", "film_alone": {"atoms_in_a_cell": {"N": 70, "Ta": 42}, "density_g_per_cm3": 10.28, "r²SCAN_permittivity_at_Γ_as_a_median_of_three_cells": {"static": 42.15, "optical": 8.98}, "gap_at_Γ_eV": {"r²SCAN": 1.71, "r²SCAN+rVV10": 1.7, "PBEsol": 1.41, "HSE06": 2.33, "DD-PBE0": 2.14}}, "definitions": "An energy of solution is that of moving one atom from its own crystal (bcc K, relaxed in each semilocal method on a dense mesh), or from the vacuum, to the lowest site found in a cell. Any electrons go to or from the middle of that method's gap. A real contact sets another Fermi level, and each eV higher adds the charge × 1 eV, so a negative energy needn't mean that the metal dissolves. A charge is the whole cell's, and needn't be the guest's oxidation state. Its images are corrected by Kumagai and Oba's scheme. Charges from 0 to +1 were tried. A learned potential relaxed over 100 starts in a cell, in its voids and its bonds, and at each charge r²SCAN relaxed the lowest few and some others. In cell 2 r²SCAN also started from low sites found there for Rb. The guest replaces no atom, so a slow reaction with the film could end lower. A charge has values only if r²SCAN leaves no loose electron, hole or spin in the film in at least half of the cells, though the film's own bonds may take up or give a pair of electrons. A level under 0 or over the gap lies in a band. Two of the film's atoms count as bonded up to 0.33 Å over their covalent radii's sum, unless both are Si, Ge, B or P and they share two or more N, O or C neighbours. A bond is listed as broken or made only if their distance also changes by over 0.5 Å, and a metal's contacts with metals, Si or Ge aren't listed.", "stablest_charge_at_mid-gap": {"r²SCAN": "+1", "r²SCAN+rVV10": "+1", "PBEsol": "+1", "HSE06": "+1", "DD-PBE0": "+1"}, "its_mean_energy_of_solution_eV": {"from_its_crystal": {"r²SCAN": -2.14, "r²SCAN+rVV10": -2.46, "PBEsol": -2.28}, "from_the_free_atom": {"r²SCAN": -2.99, "r²SCAN+rVV10": -3.37, "PBEsol": -3.2, "HSE06": -2.91, "DD-PBE0": -2.76}}, "references'_moments_μB": {"the_free_atom": 1.0}, "methods_agree_on": {"the_sign_from_its_crystal": true, "the_sign_from_the_free_atom": true}, "by_charge": {"+1": {"mean_from_its_crystal_eV": {"r²SCAN": -2.14, "r²SCAN+rVV10": -2.46, "PBEsol": -2.28}, "mean_from_the_free_atom_eV": {"r²SCAN": -2.99, "r²SCAN+rVV10": -3.37, "PBEsol": -3.2, "HSE06": -2.91, "DD-PBE0": -2.76}, "r²SCAN_lowest_sites": {"cell 1": {"from_its_crystal_eV": -2.19, "charge_correction_in_that_eV": 0.1, "film's_bonds_changed": "none", "neighbours_Å": "N 2.50, N 2.51, N 2.66, N 2.69, N 2.86, N 3.08, N 3.25", "guest's_Bader_charge_e": 0.8, "cell's_moment_μB": 0, "atoms_within_3.6_Å_of_the_guest_xyz": "N -0.64 -1.96 1.42; N 1.95 0.15 -1.57; N 1.24 2.31 0.42; N -1.89 1.27 -1.43; N -2.44 0.36 1.46; N -2.47 -1.47 -1.11; Ta -3.12 0.21 -0.38; N 2.19 0.16 2.40; Ta 2.46 2.11 -1.14; Ta -1.56 -1.04 2.89; Ta 0.19 -3.48 0.64"}, "cell 2": {"from_its_crystal_eV": -2.09, "charge_correction_in_that_eV": 0.1, "film's_bonds_changed": {"broken": {"Ta–N": 27}, "made": {"Ta–N": 30}}, "neighbours_Å": "N 2.49, N 2.65, N 2.80, N 2.80, N 2.99, N 3.01, N 3.06, N 3.08, N 3.31", "guest's_Bader_charge_e": 0.79, "cell's_moment_μB": 0, "atoms_within_3.6_Å_of_the_guest_xyz": "N 2.31 -0.64 0.67; N 1.09 1.54 1.86; N 0.29 -1.68 -2.22; N -2.58 -0.10 -1.07; N -0.34 2.90 -0.67; N 0.65 -0.91 2.79; N -2.08 1.92 1.16; N -1.97 -1.23 2.02; Ta -3.10 -0.24 0.86; Ta -0.02 2.95 1.33; N 1.16 1.18 -2.86; Ta -1.94 -1.73 -2.15; Ta 0.54 -3.25 -0.78; N -1.52 -2.94 -0.75; N 1.34 -3.16 1.09"}}}}, "charges_with_no_value": {"0": "In r²SCAN an electron lies in the film, away from the guest, in most or all of the cells."}, "doubts": ["Some of these results are doubtful; see the notes after them."], "notes_on_the_results": {"doubts": ["At charge +1 in cell 2, the film ends 0.37 eV lower in r²SCAN once the guest is taken out again, and that gain isn't counted."]}, "run_times": ["the guest's starting places, by geometry alone, 2 runs: 7 s each on 4 vCPUs (Intel Xeon).", "relaxations with a learned potential, and not DFT, 8 runs (113 atoms): 5 to 28 s each on one shared H100.", "relaxations at each charge, in r²SCAN at the searches' cutoff, in our DFT code, 2 runs (113 atoms): 939 to 1,049 s each on 8 vCPUs (AMD EPYC).", "single points in r²SCAN, then r²SCAN+rVV10, then PBEsol, with the search for lower states, in our DFT code, 4 runs (112 to 113 atoms): 168 to 303 s each on 8 vCPUs (AMD EPYC, AMD EPYC 9755).", "single points in HSE06, then DD-PBE0, with the search for lower states, in our DFT code, 2 runs (112 atoms): 21 to 22 s each on one H200.", "relaxations of the film with the guest taken out, in r²SCAN at the searches' cutoff, in our DFT code, 2 runs (112 atoms): 58 to 89 s each on 4 vCPUs (AMD EPYC 9755).", "single points in HSE06, then DD-PBE0, with the search for lower states, in our DFT code, 2 runs (113 atoms): 18 to 23 s each on one H100.", "relaxations at each charge, in r²SCAN at the searches' cutoff, in our DFT code, 2 runs (113 atoms): 2 to 66 s each on 4 vCPUs (AMD EPYC 9755).", "single points in r²SCAN, with the search for lower states, in our DFT code (112 atoms): 151 s on 8 vCPUs (AMD EPYC 9755).", "the free atom in r²SCAN, in our DFT code (1 atoms): 40 s on 8 vCPUs (AMD EPYC).", "the free atom in r²SCAN+rVV10, in our DFT code (1 atoms): 37 s on 8 vCPUs (AMD EPYC).", "the free atom in PBEsol, in our DFT code (1 atoms): 19 s on 8 vCPUs (AMD EPYC).", "the free atom in HSE06, in our DFT code (1 atoms): 25 s on 8 vCPUs (AMD EPYC).", "the free atom in DD-PBE0, in our DFT code (1 atoms): 43 s on 8 vCPUs (AMD EPYC).", "the guest's own crystal, relaxed in r²SCAN, in our DFT code (1 atoms): 12 s on 8 vCPUs (AMD EPYC).", "the guest's own crystal, relaxed in r²SCAN+rVV10, in our DFT code (1 atoms): 15 s on 8 vCPUs (AMD EPYC).", "the guest's own crystal, relaxed in PBEsol, in our DFT code (1 atoms): 11 s on 8 vCPUs (AMD EPYC)."]}